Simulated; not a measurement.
{"step": "CH3NH* → CH2NH* + H*", "face": "NiSi(010)", "about": "Part of a network of reactions for the thermal atomic layer deposition of NiSi on itself. The slab was cut from the crystal at rev-vdW-DF2's lattice (a = 5.156, b = 3.364, c = 5.600 Å), and is 6.7 Å thick, with its lowest 40% of atoms held and Ni and Si outermost. In rev-vdW-DF2 its surface energy is 16% above that of the lowest face that was tried, (111), at chemical potentials midway between those of the film's equilibria with its two neighbouring solids. In rev-vdW-DF2's tests of this slab with Cl, CO and an adatom, a finer k-mesh than the energies' moved an energy of adsorption by up to 0.01 eV (0.9%), a wider cell (where the site was the same) by 0.05 eV (3.9%), and more held layers by 0.03 eV (2.3%), where the percentages are of those energies' mean size. Large adsorbates in the wide cell also shift the top atoms sideways, by up to 0.5 Å, which those tests don't cover. ", "method": "Plane-wave PAW DFT in our DFT code. rev-vdW-DF2 made the structures and vibrations, from starts that learned potentials proposed, and r²SCAN+rVV10, optB88-vdW and RPBE are single points on those structures. optB88-vdW is close kin to rev-vdW-DF2, so their agreement shows little, and RPBE has no dispersion, so it binds large fragments too weakly. A star marks what is adsorbed. Each fragment is alone in its cell on a clean face, where a film that grows is crowded and rough. Energies are electronic, with no zero-point energy unless they say so. The slab is Ni40Si40, with its lowest 32 atoms held, in a cell of 1.16 nm² by 22.5 Å, with a dipole correction. Its k-mesh is 2×2 shifted for structures and 3×3 shifted for energies, which are extrapolated from a Gaussian smearing of 0.2 eV. Each energy had a search for lower electronic states. rev-vdW-DF2's also tested for a magnet, and the other methods have spin only where it found one. Wavenumbers are with the slab held still, so by the reduced mass the stretch of a bond to one of its atoms is too low, by up to about half where that atom is much the lighter. Reactants and products are each at their lowest found, and apart, from runs that aren't among those timed here. Atoms count as bonded within 1.22 times the sum of their covalent radii plus 0.1 Å, and hollows of different stacking aren't told apart.", "search": "The learned potential PET-MAD began 18 scans and 40 guesses with the bonds half made, and refined the lowest, which it also tried at 24 other places. Another learned potential climbed from 32 copies of the lowest tops. DFT tried 3 of the lowest paths, and a lower one may exist. Moves between sites and conformers are taken to be faster than the step. One calculator jumped between all these structures, which is the likely cause of any warning on its trajectory's energy.", "known_errors": ["Against 15 barriers of small molecules on Ru, Rh, Ir and NiAl, derived from measurements (three are those of functionals that match molecular beams, one of them RPBE), the mean absolute error was 0.41 eV (46% of the mean size) in rev-vdW-DF2, 0.50 (55%) in r²SCAN+rVV10, 0.35 (39%) in optB88-vdW and 0.16 (18%) in RPBE. On average rev-vdW-DF2 put the 7 from the gas 0.56 eV (77%) too low, the 5 splittings on the surface 0.29 eV (31%) too low and the 3 recombinations 0.28 eV (22%) too high. In rev-vdW-DF2, 29 differences between them of over 0.2 eV (0.87 on average) were 58% off, and 86% had the right sign. So rev-vdW-DF2 missed our pass mark (0.2 eV and 25%, with differences under 50% off and 85% right in sign). RPBE met it. Trends between faces are barely tested. No measured case had a halogen, a precursor or a large ligand, or was on Mo or a silicide.", "A random 162 steps were searched again on PET-MAD alone, about three times as hard and from another seed. In rev-vdW-DF2 its top was over 0.1 eV lower (about 14% of a typical barrier) in 24, and that much higher in 11. Only 10 of the lower ones were converged saddles that lead to the products, and those were at most 0.5 eV lower.", "As a test of the program alone, VASP made r²SCAN+rVV10 single points on the same structures for 1099 steps of smaller fragments without spin. Its barriers differed from our DFT code's by a mean 0.004 eV (0.6% of their mean size), and by at most 0.03."], "outcome": "The top is a saddle that was converged on DFT's forces, with a negative curvature along its mode. DFT relaxations from its two sides gave the structures before and after it. Those could stop at 0.05 eV/Å, so either may be a shelf and no true minimum.", "top_above_the_reactants_eV": {"rev-vdW-DF2": 0.77, "r²SCAN+rVV10": 0.74, "optB88-vdW": 0.79, "RPBE": 0.82, "range": "0.08 eV, 10% of their mean size (0.05 eV without RPBE)"}, "reaction_energy_eV": {"rev-vdW-DF2": -0.31, "r²SCAN+rVV10": -0.55, "optB88-vdW": -0.29, "RPBE": -0.19, "range": "0.36 eV, 107% of their mean size (0.26 eV without RPBE)", "signs": "agree"}, "rates": {"about": "By transition-state theory, at kT/h over the highest in free energy of the top and the two sides, with no tunnelling, diffusion or count of equivalent paths. Where two fragments meet, a constant is per site, and is to be multiplied by both coverages. The adsorbate's atoms vibrate harmonically on a rigid slab, with imaginary modes and those under 50 cm⁻¹ raised to that, which understates the entropy of what is loosely bound.", "°C": [200, 300, 400], "forward": {"rev-vdW-DF2_zero_point_change_to_the_top_eV": -0.14, "rev-vdW-DF2_prefactor_over_the_top_at_300_°C_per_s": "4.0e+12", "log10_rate_constant_per_s": {"rev-vdW-DF2": [5.8, 7.0, 7.9], "r²SCAN+rVV10": [6.2, 7.3, 8.2], "optB88-vdW": [5.7, 6.9, 7.8], "RPBE": [5.3, 6.6, 7.6], "range": [0.9, 0.7, 0.6], "range_without_RPBE": [0.5, 0.4, 0.4]}}, "backward": {"rev-vdW-DF2_zero_point_change_to_the_top_eV": -0.04, "rev-vdW-DF2_prefactor_over_the_top_at_300_°C_per_s": "1.7e+13", "log10_rate_constant_per_s": {"rev-vdW-DF2": [2.0, 4.0, 5.4], "r²SCAN+rVV10": [-0.2, 2.2, 3.9], "optB88-vdW": [2.1, 4.1, 5.5], "RPBE": [2.8, 4.6, 6.0], "range": [3.0, 2.4, 2.1], "range_without_RPBE": [2.3, 1.9, 1.6]}}}, "in_rev-vdW-DF2": {"apart": {"CH3NH*": "N to 2 Si", "CH2NH*": "C to 1 Si; N to 1 Ni and 1 Si", "H*": "H to 1 Si"}, "along_the_path": {"before": {"eV_against_the_top_on_the_structures_mesh": -0.57, "parting_C1–H4_Å": 1.1, "bonded": "N to 1 Si"}, "top": {"eV_against_the_top_on_the_structures_mesh": 0.0, "parting_C1–H4_Å": 1.9, "bonded": "H to 1 Si; N to 1 Si"}, "after": {"eV_against_the_top_on_the_structures_mesh": -0.03, "parting_C1–H4_Å": 2.72, "bonded": "H to 1 Si; N to 1 Si"}}, "at_the_top": {"bonds_to_the_slab_Å": {"H4–Si(s)": [1.56], "N5–Si(s)": [1.84]}, "own_bonds_Å": {"C1–H2": 1.09, "C1–H3": 1.09, "C1–N5": 1.31, "N5–H6": 1.03}, "bader_charge_e": -0.84, "bader_charges_e": {"C1": 0.57, "H2": 0.08, "H3": 0.09, "H4": -0.54, "N5": -1.43, "H6": 0.39}, "work_function_eV": {"clean": 5.01, "with_it": 4.29}, "largest_move_of_a_slab_atom_Å": 0.13, "wavenumbers_cm-1": "188i 108 194 275 440 455 604 674 879 949 1069 1324 1362 1486 1668 3014 3135 3313", "structure_Å": "C1 0.00 0.00 2.39; H2 0.62 -0.18 3.28; H3 -0.92 -0.57 2.25; H4 0.91 -1.34 1.40; N5 0.20 1.06 1.64; H6 1.06 1.60 1.83; Si(s) 1.59 -1.27 0.00; Si(s) -0.61 1.37 0.03"}}, "run_times": ["a search for a fragment's poses with the learned potential PET-MAD (86 atoms): 251 s on 16 vCPUs (AMD EPYC).", "a search for a step's saddles with the learned potential PET-MAD (86 atoms): 1,227 s on 16 vCPUs (AMD EPYC).", "rev-vdW-DF2 search for a saddle and its ends in our DFT code, with the learned potential PET-MAD choosing the steps (86 atoms): 1,108 s on 16 vCPUs (Intel Xeon).", "rev-vdW-DF2 relaxation of a slab in our DFT code (80 atoms): 40 s on 16 vCPUs (Intel Xeon).", "rev-vdW-DF2 single point on a slab in our DFT code, with a search for lower electronic states, 3 runs (80 to 86 atoms): 25 to 812 s each on 16 vCPUs (AMD EPYC, Intel Xeon).", "r²SCAN+rVV10 single point on a slab in our DFT code, with a search for lower electronic states, 2 runs (80 to 86 atoms): 243 to 307 s each on 16 vCPUs (AMD EPYC, Intel Xeon).", "optB88-vdW single point on a slab in our DFT code, with a search for lower electronic states, 2 runs (80 to 86 atoms): 48 to 108 s each on 16 vCPUs (Intel Xeon).", "RPBE single point on a slab in our DFT code, with a search for lower electronic states, 2 runs (80 to 86 atoms): 28 to 32 s each on 16 vCPUs (AMD EPYC).", "searches for saddles and their ends with a learned potential, and not DFT (86 atoms): 31 s on one shared H100.", "rev-vdW-DF2 force constants of an adsorbate by finite differences in our DFT code (86 atoms): 684 s on 16 vCPUs (AMD EPYC)."]}